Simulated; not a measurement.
{"formula": "Ca2SnSe3", "space_group": "Immm", "property": "orbital make-up of the electronic states", "method": {"name": "r²SCAN+rVV10, with Löwdin's projections of the states", "program": "our DFT code", "known_error": "In our tests on 61 crystals, our DFT code and VASP agreed within 0.05 eV on a centre and 1 point on a share nine times in ten, but another choice of orbitals often changes a share by 10 to 60% of itself, and typically moves a centre by 0.1 eV, or by 0.3 for an early metal's d and 0.7 for a metal's p."}, "notes": ["Our DFT code projects the states on free atoms' orbitals, made orthogonal by Löwdin's method, and our own script averages over energy, so counts and shares are approximate.", "A shell's centre is the mean energy of the middle 80% of its filled states, over all its element's atoms, and its marks are the means around their 10% and 90% points. Its count includes its share of the bonds, so a formally empty shell has one too.", "Energies are from the valence-band top, and states are counted down to −17 eV. A shell may have gaps between its marks, so its centre is a mean and needn't be a level. Weight in a distant band can pull a mark far out, and the centre too.", "The shares of the highest filled and the lowest empty state are means over any states that are degenerate with them. Those within 0.3 eV can differ, since a flatter band nearby can outweigh that state.", "The rest of the states lies in shells that aren't named, such as most elements' outer s, or in no orbital, as between the atoms. Most metals' empty p shells aren't projected on, so their neighbours' counts and shares take in part of that weight.", "The empty d shell of Ca is projected on for the shares, and not for the counts.", "The d shell of Ca is wide enough to take in part of the neighbours' states, so its weight in the filled states can be too high.", "These states are calculated without spin–orbit coupling, which would split Se 4p and Sn 5p.", "The remaining notes are on the crystal's structure and ground state.", "The gap in r²SCAN+rVV10 is typically 20 to 30% too narrow, by our tests."], "structure": {"cell": {"a": 4.2, "b": 5.942, "c": 12.692}, "sites": [["Ca", "4i", 0, 0, 0.3346], ["Sn", "2a", 0, 0, 0], ["Se", "2d", 0.5, 0, 0.5], ["Se", "4j", 0.5, 0, 0.1707]], "relaxed_in": "r²SCAN+rVV10", "starting_structure": "a calculated one from the Alexandria database"}, "values": {"filled_shells": {"Sn 5s": {"electrons_per_atom": 1.9, "centre_eV": -5.68, "lower_mark_eV": -8.7, "upper_mark_eV": -0.7}, "Sn 5p": {"electrons_per_atom": 1.7, "centre_eV": null, "lower_mark_eV": null, "upper_mark_eV": -2.2}, "Se 4p": {"electrons_per_atom": 5.1, "centre_eV": -2.73, "lower_mark_eV": -4.4, "upper_mark_eV": -1.5}}, "shares_within_0.3_eV_of_the_valence_band_top_percent": {"Se 4p": 49, "Sn 5s": 33, "Ca 3d": 12, "Sn 5p": 3, "the rest": 3}, "shares_within_0.3_eV_of_the_conduction_band_bottom_percent": {"Sn 5p": 80, "Se 4p": 5, "Ca 3d": 1, "Sn 5s": 1, "the rest": 13}, "shares_of_the_highest_filled_state_percent": {"Se 4p": 53, "Sn 5s": 34, "Ca 3d": 9, "the rest": 4}, "shares_of_the_lowest_empty_state_percent": {"Sn 5p": 85, "Ca 3d": 1, "the rest": 13}}, "ground_state": {"method": "r²SCAN+rVV10", "program": "our DFT code", "energy_above_hull_meV_per_atom": 39, "magnetic_order": "none"}, "notes_on_the_results": {"notes": ["Part of Sn 5p lies far down, among the s bands, which pull its lower mark down to −12.6 eV, and can pull its centre too, which comes out at −4.49 eV, so neither is given as a value."]}, "run_times": {"this_property": ["Our DFT code, r²SCAN+rVV10 single point with density of states, 2 runs (6 atoms, 7×7×7 k-mesh, 14×14×14 k-mesh for the density of states): 22 to 23 s each on 16 vCPUs (AMD EPYC).", "Of these, the runs added for the analysis of the shells (methods run: r²SCAN+rVV10) used 6.1 vCPU-minutes.", "Of these, the runs added for the analysis of the band edges (methods run: r²SCAN+rVV10) used 5.9 vCPU-minutes.", "A calculation may also rest on runs that weren't added for it."]}}